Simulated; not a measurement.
{"material": "amorphous As₄₂Se₃₅Te₂₃", "family": "infrared chalcogenide glasses", "design": {"base": "As", "second": "Se", "second_percent": 35, "third": "Te", "third_percent": 23, "fourth": null, "fourth_percent": 0}, "nominal_atomic_percent": {"As": 42.0, "Se": 35.0, "Te": 23.0}, "method": "One cell of this glass, which learned potentials quenched from the melt and DFT then relaxed. One cell's values scatter about the glass's. The melts were cooled under a load, which was chosen to bring six trial glasses near their measured densities. So fast a quench leaves more disorder than a real glass has, and the composition may really crystallise or unmix. VASP then calculated the cells in r²SCAN+rVV10 at one k-point, without spin. A cell counts as relaxed if no force is over 0.15 eV/Å. A learned potential proposes how the ions follow a strain or a field, and directions in which it slides are pinned. That can leave one cell's modulus a fifth too high. The moduli are Voigt's averages, an upper bound. Neighbours are counted within 0.4 Å of the sum of their covalent radii but not across four-membered rings, and their means are over the atoms. The mean bond length averages each kind of bond's median. The formation energy is from the elements' crystals and molecules, whose runs had their own cutoff and k-meshes, with no correction. The electrons' responses are plain r²SCAN's. The spectrum is of independent electrons on a finer mesh, with the empty bands raised by HSE06's shift. Tauc's line is fitted where α is 100,000 to 400,000 per cm. The index is at 1550 nm, from that spectrum alone. The index leaves out the defects' absorption, below the Tauc gap or under 0.25 eV in r²SCAN. A nearly gapless cell's index can be a fifth from the others'.", "check_against_measurements": {"summary": "Against measurements on chalcogenide films and glasses, this method's mean error, and its root-mean-square error in a change, were: density 3% low and 4% (32 cases, and 1 with no value); Young's modulus 14% low and 20% (32 cases); index 7% high and 11% (18 cases); dielectric constant κ 4% high and 24% (8 cases, and 2 with no value); Tauc gap 22% low and 29% (27 cases). Over amorphous materials of all sorts, they were 1% high and 2% for 50 bond lengths, and 1% high and 13% for 53 coordination numbers. Between like materials the Tauc gap did no better than predicting no change. There were too few cases to judge dielectric constant κ. No formation energy or thermal conductivity was compared.", "properties": {"density": {"bar": "met", "least_change_taken_as_resolved": "10%"}, "Young's modulus": {"bar": "missed, with an error in a change of 20%, against a bar of 13% and 44% for predicting no change", "least_change_taken_as_resolved": "22%"}, "refractive index": {"bar": "missed, with an error in a change of 11%, against a bar of 3.5% and 22% for predicting no change", "least_change_taken_as_resolved": "13%"}, "mean bond length": {"bar": "missed, with an error in a change of 2.7% among films, against a bar of 2% and 22% for predicting no change", "least_change_taken_as_resolved": "4%"}, "mean coordination number": {"bar": "missed, with an error in a change of 13% (15% among films), against a bar of 10% and 69% for predicting no change", "least_change_taken_as_resolved": "17%"}}, "failed": {"Tauc gap, between like materials": "an error in a change of 29%, against a bar of 9% and 24% for predicting no change"}}, "atoms_in_the_cell": {"As": 42, "Se": 35, "Te": 23}, "density_g_per_cm3": 4.801, "youngs_modulus_gpa": 17.247, "mean_coordination": 2.46, "mean_bond_length_angstrom": 2.527, "formation_energy_ev_per_atom": 0.022, "static_dielectric_constant": 18.051, "refractive_index": 3.295, "tauc_gap_ev": 1.119, "bulk_modulus_gpa": 14.101, "shear_modulus_gpa": 6.653, "electronic_dielectric_constant": 9.943, "hse06_gap_between_levels_at_gamma_ev": 1.37, "failures": [], "structure_from_the_learned_potential": {"cubic_cell_side_angstrom": 14.35, "positions_angstrom": {"As": [[7.636, 1.713, 5.889], [8.178, 8.289, 12.283], [10.753, 1.012, 3.3], [5.299, 0.713, 9.121], [12.072, 10.365, 7.243], [13.578, 3.988, 1.489], [2.98, 8.755, 0.745], [11.703, 12.332, 13.717], [5.9, 13.529, 6.031], [0.327, 13.033, 2.1], [9.243, 3.651, 8.858], [5.509, 12.329, 13.82], [10.016, 8.197, 10.568], [13.222, 6.332, 6.007], [10.914, 12.56, 10.094], [1.478, 3.481, 5.25], [7.339, 4.709, 1.224], [1.95, 2.929, 11.178], [0.93, 6.567, 13.961], [5.479, 7.592, 6.583], [1.23, 1.696, 9.15], [1.672, 8.928, 7.321], [7.318, 14.285, 2.284], [11.511, 4.908, 4.811], [1.586, 12.33, 5.988], [12.786, 10.46, 0.589], [14.188, 8.06, 12.285], [6.724, 11.935, 1.573], [6.331, 7.785, 3.127], [8.829, 1.045, 10.651], [11.465, 1.669, 13.512], [5.483, 3.017, 1.282], [1.883, 1.569, 1.931], [5.832, 6.059, 14.05], [9.275, 9.774, 1.888], [2.537, 11.23, 8.001], [12.661, 8.127, 4.379], [12.721, 6.064, 9.266], [2.958, 5.102, 8.343], [10.165, 5.792, 7.959], [9.399, 0.643, 7.295], [5.023, 10.339, 11.177]], "Se": [[11.306, 3.159, 1.06], [0.395, 3.633, 8.115], [6.405, 1.015, 0.308], [3.938, 3.66, 10.02], [10.888, 2.497, 7.523], [11.875, 10.988, 11.714], [9.983, 11.078, 8.439], [5.402, 9.936, 13.511], [0.619, 5.654, 4.538], [3.326, 8.083, 5.698], [6.617, 13.185, 8.423], [3.601, 13.742, 10.324], [7.215, 3.395, 7.504], [7.846, 7.923, 1.256], [0.856, 7.931, 1.591], [11.361, 6.424, 2.975], [4.694, 3.984, 13.56], [14.345, 0.819, 3.261], [6.664, 5.425, 3.447], [0.613, 2.623, 0.107], [8.915, 13.057, 11.35], [7.206, 9.638, 10.518], [11.069, 8.757, 0.655], [0.383, 9.742, 5.504], [13.086, 5.615, 14.147], [7.344, 6.041, 12.096], [2.606, 3.556, 3.046], [8.636, 11.361, 0.21], [10.809, 9.055, 5.666], [3.282, 12.598, 0.352], [9.69, 14.047, 1.656], [8.663, 7.461, 8.676], [4.143, 7.194, 2.232], [6.525, 1.42, 11.113], [9.458, 5.803, 5.722]], "Te": [[4.095, 14.101, 3.619], [4.955, 11.159, 5.355], [3.122, 10.905, 2.251], [12.629, 11.619, 2.962], [14.137, 13.37, 13.83], [13.439, 0.74, 10.392], [10.959, 5.869, 11.276], [0.389, 11.77, 9.503], [1.543, 10.047, 12.012], [3.894, 4.067, 6.125], [3.434, 8.299, 10.574], [3.1, 0.302, 6.129], [8.094, 12.192, 4.911], [13.144, 8.688, 9.083], [10.524, 13.544, 5.398], [0.676, 6.182, 10.634], [13.927, 13.462, 7.261], [5.295, 6.439, 8.96], [9.146, 2.58, 12.775], [3.134, 0.877, 12.32], [6.147, 9.928, 7.554], [8.913, 2.799, 3.846], [12.944, 3.092, 11.787]]}}, "structure_relaxed_by_dft": {"cubic_cell_side_angstrom": 14.517, "positions_angstrom": {"As": [[8.113, 1.69, 6.007], [8.253, 8.322, 12.34], [10.879, 1.179, 3.056], [5.474, 0.864, 9.017], [12.158, 10.596, 7.545], [13.19, 4.362, 1.652], [2.951, 8.907, 0.944], [11.661, 12.389, 13.894], [6.514, 13.813, 5.993], [0.18, 13.01, 2.046], [9.565, 3.857, 8.826], [5.459, 12.412, 13.996], [10.06, 8.26, 10.559], [13.528, 6.363, 6.167], [11.045, 12.702, 10.281], [1.417, 3.588, 5.154], [7.264, 4.649, 1.158], [2.09, 2.857, 11.266], [0.829, 6.791, 14.329], [5.481, 7.953, 6.672], [1.155, 1.685, 9.297], [1.506, 8.929, 7.385], [7.367, 14.486, 2.124], [11.844, 4.862, 4.973], [1.307, 12.664, 6.521], [12.75, 10.469, 0.541], [14.385, 8.204, 12.467], [6.827, 12.091, 1.51], [6.295, 7.723, 3.082], [8.935, 1.051, 10.541], [11.475, 1.613, 13.771], [5.445, 2.916, 1.081], [2.038, 1.152, 2.296], [5.837, 6.028, 14.088], [9.212, 9.768, 1.898], [2.379, 11.157, 8.256], [12.999, 8.356, 4.767], [12.993, 6.202, 9.501], [2.769, 5.028, 8.304], [10.435, 6.034, 7.898], [10.006, 0.709, 7.326], [5.036, 10.373, 11.275]], "Se": [[11.059, 3.407, 0.866], [0.472, 3.746, 8.272], [6.586, 1.005, 0.105], [3.96, 3.657, 9.938], [11.284, 2.714, 7.59], [11.818, 11.045, 11.898], [10.077, 11.198, 8.646], [5.424, 10.023, 13.631], [0.683, 5.814, 4.527], [3.368, 8.593, 5.737], [6.986, 13.546, 8.348], [3.766, 13.964, 10.105], [7.529, 3.447, 7.452], [7.857, 7.86, 1.234], [0.759, 8.257, 1.74], [11.688, 5.947, 2.855], [4.771, 3.916, 13.501], [14.442, 0.574, 3.303], [6.578, 5.357, 3.406], [0.531, 2.772, 14.375], [9.049, 13.319, 11.474], [7.221, 9.687, 10.581], [11.062, 8.761, 0.751], [0.254, 9.845, 5.496], [13.095, 5.987, 14.382], [7.456, 6.056, 12.213], [2.247, 3.45, 2.84], [8.68, 11.342, 0.182], [11.03, 9.184, 5.966], [3.328, 12.67, 0.601], [9.711, 14.236, 1.553], [8.708, 7.457, 8.672], [4.116, 7.144, 2.181], [6.648, 1.511, 11.055], [9.755, 5.884, 5.627]], "Te": [[3.758, 14.422, 3.932], [5.662, 11.27, 5.242], [3.339, 10.976, 2.512], [12.639, 11.636, 2.913], [14.08, 13.485, 14.011], [13.562, 0.805, 10.582], [11.089, 6.016, 11.35], [0.588, 11.735, 10.128], [1.69, 10.127, 12.305], [3.836, 4.077, 6.089], [3.502, 8.278, 10.629], [2.883, 0.295, 6.517], [8.412, 12.342, 4.976], [13.352, 8.889, 9.298], [11.046, 14.02, 5.215], [0.69, 6.213, 10.958], [13.774, 13.569, 7.885], [5.208, 6.648, 8.914], [9.469, 2.72, 12.535], [3.228, 0.706, 12.247], [6.264, 10.233, 7.745], [9.1, 2.892, 3.88], [13.422, 2.983, 12.498]]}}, "run_times": ["melt and quench on a learned NEP in LAMMPS, and an anneal on PET-MAD-S 1.6, 6 runs (100 atoms): 1,025 to 1,123 s each on 4 vCPUs (AMD EPYC).", "r²SCAN+rVV10 relaxation in VASP, 6 runs (100 atoms): 778 to 1,362 s each on 16 vCPUs (AMD EPYC, Intel Xeon).", "r²SCAN response to a field in VASP, 4 runs (100 atoms): 1,414 to 2,799 s each on 16 vCPUs (AMD EPYC, Intel Xeon).", "r²SCAN+rVV10 force constants in VASP, 4 runs (100 atoms): 413 to 706 s each on 16 vCPUs (AMD EPYC, Intel Xeon).", "r²SCAN+rVV10 elastic constants in VASP, 6 runs (100 atoms): 621 to 1,437 s each on 16 vCPUs (AMD EPYC, Intel Xeon).", "HSE06 levels in VASP, 4 runs (100 atoms): 167 to 262 s each on 16 vCPUs (AMD EPYC, Intel Xeon).", "r²SCAN optical spectrum in VASP, 4 runs (100 atoms): 364 to 536 s each on 16 vCPUs (Intel Xeon)."]}